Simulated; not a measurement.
{"formula": "C14H14O2Se", "space_group": "P-1", "property": "electric field gradients and quadrupole couplings", "method": {"name": "r²SCAN+rVV10", "program": "dft", "known_error": "In our tests on 74 crystals, 83 quadrupole couplings of various elements lay typically 10% from the measured ones, and within 25% four times in five, though small ones can be far off."}, "notes": ["The gradients are for atoms at rest. Vzz is the tensor's principal value of largest size. A coupling is the size of eQVzz/h, for the isotope's tabulated quadrupole moment Q (Stone, IAEA, INDC(NDS)-0833, 2021). A site's number counts its element's sites in the structure's order.", "Our tests had no ²H. Where water or a CH₃, NH₃ or NH₄ group turns, a measured coupling is an average, and can be far smaller.", "The remaining notes are on the crystal's structure and ground state.", "In a crystal of molecules, the gap in r²SCAN+rVV10 was typically 35 to 45% narrower than by G₀W₀ in our tests."], "caution": "Some of these results are doubtful; see the notes after them.", "values": {"sites": {"C1": {"Vzz_1e21_V_per_m2": 4.11, "asymmetry": 0.68}, "C2": {"Vzz_1e21_V_per_m2": -2.42, "asymmetry": 0.41}, "C3": {"Vzz_1e21_V_per_m2": 3.13, "asymmetry": 0.09}, "C4": {"Vzz_1e21_V_per_m2": 2.93, "asymmetry": 0.16}, "C5": {"Vzz_1e21_V_per_m2": 2.59, "asymmetry": 0.34}, "C6": {"Vzz_1e21_V_per_m2": 2.01, "asymmetry": 0.63}, "C7": {"Vzz_1e21_V_per_m2": 5.41, "asymmetry": 0.14}, "C8": {"Vzz_1e21_V_per_m2": 1.2, "asymmetry": 0.29}, "C9": {"Vzz_1e21_V_per_m2": -1.18, "asymmetry": 0.57}, "C10": {"Vzz_1e21_V_per_m2": 3.06, "asymmetry": 0.11}, "C11": {"Vzz_1e21_V_per_m2": 1.21, "asymmetry": 0.92}, "C12": {"Vzz_1e21_V_per_m2": 2.67, "asymmetry": 0.22}, "C13": {"Vzz_1e21_V_per_m2": -0.75, "asymmetry": 0.74}, "C14": {"Vzz_1e21_V_per_m2": 3.15, "asymmetry": 0.07}, "H1": {"Vzz_1e21_V_per_m2": 2.93, "asymmetry": 0.06, "isotope": "2H", "quadrupole_coupling_size_MHz": 0.202, "highest_NQR_line_MHz": 0.155}, "H2": {"Vzz_1e21_V_per_m2": 2.82, "asymmetry": 0.04, "isotope": "2H", "quadrupole_coupling_size_MHz": 0.195, "highest_NQR_line_MHz": 0.148}, "H3": {"Vzz_1e21_V_per_m2": 2.71, "asymmetry": 0.03, "isotope": "2H", "quadrupole_coupling_size_MHz": 0.187, "highest_NQR_line_MHz": 0.142}, "H4": {"Vzz_1e21_V_per_m2": 2.91, "asymmetry": 0.07, "isotope": "2H", "quadrupole_coupling_size_MHz": 0.201, "highest_NQR_line_MHz": 0.154}, "H5": {"Vzz_1e21_V_per_m2": 2.69, "asymmetry": 0.02, "isotope": "2H", "quadrupole_coupling_size_MHz": 0.186, "highest_NQR_line_MHz": 0.14}, "H6": {"Vzz_1e21_V_per_m2": 2.79, "asymmetry": 0.02, "isotope": "2H", "quadrupole_coupling_size_MHz": 0.193, "highest_NQR_line_MHz": 0.146}, "H7": {"Vzz_1e21_V_per_m2": 2.89, "asymmetry": 0.03, "isotope": "2H", "quadrupole_coupling_size_MHz": 0.2, "highest_NQR_line_MHz": 0.151}, "H8": {"Vzz_1e21_V_per_m2": 2.7, "asymmetry": 0.04, "isotope": "2H", "quadrupole_coupling_size_MHz": 0.187, "highest_NQR_line_MHz": 0.142}, "H9": {"Vzz_1e21_V_per_m2": 2.91, "asymmetry": 0.08, "isotope": "2H", "quadrupole_coupling_size_MHz": 0.201, "highest_NQR_line_MHz": 0.155}, "H10": {"Vzz_1e21_V_per_m2": 2.75, "asymmetry": 0.05, "isotope": "2H", "quadrupole_coupling_size_MHz": 0.19, "highest_NQR_line_MHz": 0.145}, "H11": {"Vzz_1e21_V_per_m2": 2.74, "asymmetry": 0.02, "isotope": "2H", "quadrupole_coupling_size_MHz": 0.189, "highest_NQR_line_MHz": 0.143}, "H12": {"Vzz_1e21_V_per_m2": 2.88, "asymmetry": 0.05, "isotope": "2H", "quadrupole_coupling_size_MHz": 0.199, "highest_NQR_line_MHz": 0.152}, "H13": {"Vzz_1e21_V_per_m2": 2.74, "asymmetry": 0.01, "isotope": "2H", "quadrupole_coupling_size_MHz": 0.189, "highest_NQR_line_MHz": 0.142}, "H14": {"Vzz_1e21_V_per_m2": 2.72, "asymmetry": 0.05, "isotope": "2H", "quadrupole_coupling_size_MHz": 0.188, "highest_NQR_line_MHz": 0.143}, "O1": {"Vzz_1e21_V_per_m2": -18.3, "asymmetry": 0.31, "Vzz_axis": "at 90° to its shortest bond (to C)", "isotope": "17O", "quadrupole_coupling_size_MHz": 11.3, "highest_NQR_line_MHz": 3.33}, "O2": {"Vzz_1e21_V_per_m2": -14.6, "asymmetry": 0.22, "Vzz_axis": "at 85° to its shortest bond (to C)", "isotope": "17O", "quadrupole_coupling_size_MHz": 9.04, "highest_NQR_line_MHz": 2.69}, "Se": {"Vzz_1e21_V_per_m2": -39.8, "asymmetry": 0.77}}}, "structure": {"cell": {"a": 5.13, "b": 9.996, "c": 12.238, "alpha": 94.54, "beta": 93.14, "gamma": 100.96}, "sites": [["C", "2i", 0.0255, 0.2971, 0.4158], ["C", "2i", 0.0328, 0.4953, 0.7353], ["C", "2i", 0.0481, 0.9968, 0.1959], ["C", "2i", 0.0638, 0.1416, 0.8179], ["C", "2i", 0.0546, 0.7638, 0.2356], ["C", "2i", 0.0675, 0.3794, 0.7799], ["C", "2i", 0.1542, 0.6869, 0.8926], ["C", "2i", 0.1868, 0.2409, 0.4998], ["C", "2i", 0.2455, 0.5892, 0.8102], ["C", "2i", 0.2788, 0.0436, 0.264], ["C", "2i", 0.2919, 0.4547, 0.8607], ["C", "2i", 0.2891, 0.8123, 0.3032], ["C", "2i", 0.3704, 0.788, 0.9583], ["C", "2i", 0.399, 0.9509, 0.3178], ["H", "2i", 0.0423, 0.9312, 0.8472], ["H", "2i", 0.0846, 0.1389, 0.515], ["H", "2i", 0.2085, 0.3086, 0.5759], ["H", "2i", 0.2441, 0.1778, 0.8705], ["H", "2i", 0.2507, 0.45, 0.9473], ["H", "2i", 0.2973, 0.8281, 0.0336], ["H", "2i", 0.367, 0.1517, 0.2746], ["H", "2i", 0.3855, 0.2386, 0.4727], ["H", "2i", 0.3861, 0.7405, 0.3437], ["H", "2i", 0.42, 0.6398, 0.772], ["H", "2i", 0.4369, 0.8726, 0.9083], ["H", "2i", 0.4192, 0.0122, 0.6304], ["H", "2i", 0.49, 0.433, 0.8486], ["H", "2i", 0.4549, 0.2569, 0.026], ["O", "2i", 0.0813, 0.3177, 0.0947], ["O", "2i", 0.1968, 0.753, 0.6205], ["Se", "2i", 0.2209, 0.4707, 0.3707]], "relaxed_in": "r²SCAN+rVV10", "starting_structure": "a measured one from the Crystallography Open Database"}, "ground_state": {"method": "r²SCAN+rVV10", "program": "dft", "energy_above_hull_meV_per_atom": 218, "magnetic_order": "none"}, "notes_on_the_results": {"notes": ["By Löwdin's projections, O1's p orbital along the axis of Vzz holds 1.86 electrons, and the two across it 1.44 each on average; O2's p orbital along the axis of Vzz holds 1.77 electrons, and the two across it 1.46 each on average. These counts move charge from anions to cations, so they compare only between sites with like neighbours, and to about 0.03 electron. In our tests such counts followed large changes of a gradient, but not always those of about 10%.", "Where the asymmetry is near 1, Vzz's sign and axis say little.", "The remaining notes are on the crystal's structure and ground state.", "Its volume ends 6% smaller than in the measured structure from which it began. The calculation leaves out thermal and zero-point expansion."]}, "run_times": {"this_property": ["r²SCAN+rVV10 single point with electric field gradients (62 atoms, 72 k-points): 29 s on 16 vCPUs (AMD EPYC).", "r²SCAN+rVV10 single point (62 atoms, 72 k-points): 42 s on 16 vCPUs (AMD EPYC).", "Together these used 19 vCPU-minutes."]}}